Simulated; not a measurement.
{"formula": "NbWMo4", "space_group": "C2/m", "property": "optical response and colour of a metal", "method": {"name": "r²SCAN", "program": "our DFT code", "known_error": "In our tests on 21 metals, its reflectance near 633 nm missed the measured one by 4 percentage points in the median, but by 19 to 28 in copper, TiN and AuAl₂, and in an earlier test by 38 in VN."}, "notes": ["The spectrum is that of independent particles, without local fields or spin–orbit coupling. The free electrons' damping isn't calculated, but taken as 0.1 eV. The transitions between bands are smeared by 0.1 eV, and their lifetimes, which would smooth peaks and dips, are left out.", "A reflectance is a flat surface's at normal incidence, and the colour is that of its mirror reflection in daylight. They and ε are means over polarisations. The film is free-standing and has that mean ε, and the sunlight is AM1.5G. The sphere is far smaller than the wavelength, and a value for a range is a mean over photon energy.", "The lowest plasmon is taken as the first energy at which ε₁ rises through zero with an ε₂ under 2, or under 5 if that zero is sharp. The strongest peak of energy loss can lie far higher. Over 8 eV ε₁ often grazes zero, so the plasmon can be many eV wide, and another zero could have counted. Its energy hasn't been tested against measurement."], "values": {"unscreened_plasma_energy_of_free_electrons_eV": 7.32, "least_unscreened_plasma_energy_over_polarisations_eV": 7.06, "polarisation_of_plasmon_and_onset": "none, as they are those of the mean ε", "lowest_plasmon_eV": 10.95, "interband_onset_eV": null, "reflectance_percent": {"450 nm": 60, "550 nm": 56, "633 nm": 60, "650 nm": 61}, "permittivity_at_633_nm": {"ε1": -1.6, "ε2": 28}, "interband_ε2": {"0.5 eV": 39, "0.75 eV": 22, "1 eV": 25, "1.25 eV": 30, "1.5 eV": 31, "2 eV": 27, "3 eV": 23, "5 eV": 22}, "plasmonic_quality_−ε1/ε2_at_633_nm": 0.06, "colour_CIELAB": {"L*": 80, "a*": 2, "b*": -2, "C*": 3}, "sunlight_absorbed_by_an_opaque_piece_percent": 34, "daylight_through_a_10_nm_film_percent": 16, "width_of_hyperbolic_range_eV": 0.0, "absorption_of_a_small_sphere_in_water_um2_per_um3": {"400 to 700 nm": 9.6, "700 to 1350 nm": 4.2}, "mean_interband_ε2_from_800_to_2500_nm": 28}, "structure": {"cell": {"a": 10.045, "b": 3.175, "c": 6.354, "beta": 108.42}, "sites": [["Nb", "2a", 0, 0, 0], ["W", "2c", 0, 0, 0.5], ["Mo", "4i", 0.3304, 0, 0.6628], ["Mo", "4i", 0.3328, 0, 0.1689]], "relaxed_in": "r²SCAN", "starting_structure": "a calculated one from the Alexandria database"}, "ground_state": {"method": "r²SCAN", "program": "our DFT code", "energy_above_hull_meV_per_atom": 4, "magnetic_order": "none"}, "repeats": [{"of": "a metal's optical spectrum", "report": ["Where the record gives no value, any figure that this repeat has for it isn't a value either.", "Optical spectrum by independent particles, in VASP with r²SCAN, on the structure that r²SCAN relaxed in our DFT code, without local fields or spin–orbit coupling. It takes from our DFT code what the highest bands add to ε₁. The free electrons' damping isn't calculated, but taken as 0.1 eV. VASP smears the transitions by 0.25 eV, against 0.1 in our DFT code, so more of the lowest ones' absorption can show at 0.5 eV. VASP's usual k-meshes left some of the spectrum's values unsettled, so they are all from a denser run.", "The free electrons' plasma energy is 7.16 eV (7.5 along b, 7.1 at 8° from c and 6.9 nearly perpendicular to the bc plane). The mean ε₁ first rises through zero at 1.89 eV, but with an ε₂ of 29 that is too damped to count as a plasmon. The lowest zero that is sharp, or has little loss, is the plasmon at 10.97 eV.", "The transitions between bands give a mean ε₂ of 72 at 0.5 eV, 27 at 1 eV, 28 at 2 eV, 24 at 3 eV and 22 at 5 eV. Up to 8 eV, it has a peak of 25 at 4.6 eV. It is already over 1 at 0.3 eV, the lowest energy that is looked at, so no onset is given. A clear window, in which it stays under 1 just above the plasmon, is looked for only where the plasmon lies under 5 eV.", "At 633 nm (1.96 eV) the mean ε is 0.30 + 29i, which carries no surface plasmon at this wavelength, so that the quality −ε₁/ε₂ counts as 0, and a flat surface reflects 59%, as a mean over polarisations.", "It reflects 58% at 450 nm, 57% at 550 nm and 59% at 650 nm. In daylight that is a lightness L* of 81, with a* = 1 (red is positive and green negative) and b* = 0 (yellow is positive and blue negative), for a chroma of 1.", "An opaque piece absorbs 35% of sunlight (AM1.5G), and a free film 10 nm thick, with its ε averaged over directions, would pass 15% of daylight.", "A sphere of it in water, far smaller than the wavelength, has a cross-section for absorption, in μm² for each μm³, of 9.6 from 400 to 700 nm and 4.2 from 700 to 1350 nm, as means over photon energy. It has no strong, clear peak between 0.5 and 5 eV, but rises to 22 by 5 eV. The sphere's plasmon needs ε₁ near −3.5 and a small ε₂.", "From 800 to 2500 nm the transitions between bands give a mean ε₂ of 32. Within that range their ε₂ is 72 at 0.5 eV, 28 at 0.75 eV, 27 at 1 eV, 30 at 1.25 eV and 30 at 1.5 eV.", "From 2.66 eV to 2.77 eV, ε₁ is negative for one polarisation and positive for another, and that is the widest of several such stretches. But to count as hyperbolic it has to be larger in size than ε₂ in both, and no such range is 0.05 eV wide. Within that stretch it comes nearest at 2.73 eV, where ε is −0.56 + 26i nearly perpendicular to the bc plane and 0.60 + 28i along b.", "These values are from the mean of the spectra on several k-meshes, whose plasma energies are 7.1, 7.2 and 7.2 eV."]}], "notes_on_the_results": {"notes": ["The free electrons' plasma energy is 7.32 eV (7.5 along b, 7.4 at 3° from c and 7.1 nearly perpendicular to the bc plane). The mean ε₁ first rises through zero at 2.08 eV, but with an ε₂ of 26 that is too damped to count as a plasmon. The lowest zero that is sharp, or has little loss, is the plasmon at 10.95 eV.", "Up to 8 eV, the mean ε₂ of the transitions between bands has local peaks of 31 at 1.6 eV and 25 at 4.7 eV. It is already over 1 at 0.3 eV, the lowest energy that is looked at, so no onset is given. A clear window, in which it stays under 1 just above the plasmon, is looked for only where the plasmon lies under 5 eV.", "The absorption of a small sphere of it in water has no strong, clear peak between 0.5 and 5 eV, but rises to 21 μm² per μm³ by 5 eV. The sphere's plasmon needs ε₁ near −3.5 and a small ε₂.", "From 3.34 eV to 3.55 eV, ε₁ is negative for one polarisation and positive for another, and that is the widest of several such stretches. But to count as hyperbolic it has to be larger in size than ε₂ in both, and no such range is 0.05 eV wide. Within that stretch it comes nearest at 3.46 eV, where ε is −0.66 + 20i at 4° from c and 0.61 + 20i nearly perpendicular to the bc plane."]}, "run_times": {"this_property": ["Our DFT code, r²SCAN single point with independent-particle optics (6 atoms, 768 k-points, 384-point k-mesh for the optics, 104 bands, k·p interpolation between the k-points): 2.3 min on 4 vCPUs (AMD EPYC)."]}}